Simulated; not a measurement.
{"title": "Ga(CH₃)₃(g) + NH₂* → NH(Ga(CH₃)₂)* + CH₄(g), at a surface In atom on InN(10-10)", "sort": "exchange with a surface group", "process": "epitaxy on InN from the vapour, or its doping, pretreatment or contamination", "equation": "Ga(CH₃)₃(g) + NH₂* → NH(Ga(CH₃)₂)* + CH₄(g)", "surface": "InN(10-10): the unreconstructed m-plane. It is clean but for the reacting site. The site is two bonded surface atoms (In and N), of which the first bears NH₂ and the second H. The step takes place at the first of those two atoms. In the equation, * marks a group on the surface.", "molecules": ["trimethylgallium"], "series": [{"series": "exchange with a surface group, as the crystal changes (reaction: Ga(CH₃)₃(g) + NH₂* → NH(Ga(CH₃)₂)* + CH₄(g); face: (10-10); cover of the other sites: none; other atom's group: H)", "what_changes": "the crystal", "here": "InN, at a surface In atom"}, {"series": "exchange with a surface group, as the reaction changes (crystal: InN; face: (10-10); cover of the other sites: none; other atom's group: H; at a surface In atom)", "what_changes": "the reaction", "here": "Ga(CH₃)₃(g) + NH₂* → NH(Ga(CH₃)₂)* + CH₄(g)"}], "method": {"slab": "The slab has 6 atomic layers, and was built at the bulk's r²SCAN+rVV10 lattice constants. Its lowest two layers are held, as is the underside's ending of H. The top's reconstruction and cover were chosen, and weren't tested against others. For this record DFT relaxed all but the 48 held atoms of the slab's 116 (In₄₈N₄₉H₁₉), in a periodic cell of 14.15 by 11.41 Å at 90° (1.61 nm²) that is 27.5 Å high.", "dft": "Plane-wave PAW DFT in our DFT code, with a cutoff of 510 eV (around which the plane waves fade out), a 2×2 mesh of k-points shifted from Γ by 0.5 and 0.5 of a step, Gaussian smearing of 0.02 eV and a dipole correction. Each gas is one molecule in a box, at the same cutoff. Structures were converged on r²SCAN+rVV10's own forces, to 0.03 eV/Å unless a doubt says otherwise, by our optimiser, in which a learned potential only chooses the next point. Each energy is then a single point with a search for lower electronic states, magnetic ones included. The values in HSE06-D3(BJ), rev-vdW-DF2 and RPBE are such single points on r²SCAN+rVV10's structures, and not those methods' own minima or saddles. RPBE has no dispersion term, so can put a state that dispersion binds, as it does a large adsorbed molecule, far too high.", "search": "Paths were searched with the potential PET-MAD (PET-MAD-S 1.6, learned from r²SCAN without spin), with D3(BJ) added. From 2 choices of reacting atoms it relaxed 112 poses with the bonds half made, tried to climb from 16 of them to saddles, and drove the bonds from 10 other starts, and found 24 paths, repeats included. 3 of the lowest paths were then tried in DFT. The record gives one that runs downhill from the gas if there is one, and otherwise the lowest, preferring those without side reactions. Each saddle has a negative curvature in DFT, and was followed down on both sides. A lower path, or another reaction altogether, may exist. Any barrier between the gas and the path's start wasn't searched for in DFT.", "zero_point_terms": "They are harmonic, from the vibrations of 18 atoms at and around the reacting bonds, with all the others held. Each is for r²SCAN+rVV10's own states, and needn't suit a method whose value is between others.", "warnings": "The optimiser's points go through the program's interface for dynamics, which can warn of a trajectory's energy whenever the search jumps to an unrelated structure. A real change of electronic state at a given structure shows against its single point, and is then listed as a doubt."}, "known_errors": ["This sort of step hasn't been checked against measurements. Where 17 of our saddles' energies from the gas were set against experiments, mostly for small molecules on silicon and metals, r²SCAN+rVV10 was off by 0.38 eV on average (70% of their mean size), and too low in 16. On the same structures the error was 0.30 eV (55%) in rev-vdW-DF2, 0.28 eV (51%) in RPBE.", "In 94 random steps of this kind, a second search with two to four times the tries found a path more than 0.1 eV lower, or one with no barrier, in 6, where barriers averaged 1.0 eV. Six slower ones hadn't ended, and neither search can find a mechanism that wasn't among its routes.", "On our structures, mostly of non-metals, VASP's single points repeated 133 of r²SCAN+rVV10's barriers to 0.008 eV on average (1% of their mean size), and 159 reaction energies to 0.012 eV (1%). A finer k-mesh moved such values by under 0.01 eV on average (under 1%), and by 0.17 eV at most.", "Energies are electronic ones, extrapolated to no smearing, with no zero-point, thermal or entropy terms and no spin–orbit coupling. They hold for this slab and coverage, and the slab's size wasn't varied for this case."], "doubts": ["Some of these results are doubtful; see the notes after them."], "reacting_bonds": {"site_and_mechanism": "the two bonds swap partners", "bonds_to_form": ["Ga117–N114", "C118–H116"], "bonds_to_break": ["Ga117–C118", "N114–H116"]}, "outcome": "One saddle was found on the path.", "values": [{"quantity": "barrier"}, {"quantity": "saddle's energy from the gas"}, {"quantity": "reverse barrier"}, {"quantity": "adsorption energy", "definition": "The energy of the adsorbed complex less that of the reactants apart. It's negative where the gas binds, before it reacts. Only places near the reacting sites were searched.", "eV": {"r²SCAN+rVV10": -2.03, "HSE06-D3(BJ)": -2.11, "rev-vdW-DF2": -1.62, "RPBE": -0.46}, "agreement": "The slab's 3 methods with dispersion agree on the sign, and span 0.49 eV, or 24% of r²SCAN+rVV10's value. RPBE, without dispersion, has the same sign as r²SCAN+rVV10.", "zero_point_term_to_add_eV": {"r²SCAN+rVV10": 0.04}}, {"quantity": "reaction energy", "definition": "The energy of the products apart less that of the reactants apart. It's negative where the step releases energy. The surface after was relaxed from this path's end, and may not be in its lowest form.", "eV": {"r²SCAN+rVV10": -1.16, "HSE06-D3(BJ)": -1.25, "rev-vdW-DF2": -0.92, "RPBE": -0.18}, "agreement": "The slab's 3 methods with dispersion agree on the sign, and span 0.33 eV, or 28% of r²SCAN+rVV10's value. RPBE, without dispersion, has the same sign as r²SCAN+rVV10.", "zero_point_term_to_add_eV": {"r²SCAN+rVV10": -0.04}}, {"quantity": "reaction energy to the lowest product found", "definition": "The same equation's energy, to the lowest product of a separate search over sites and conformers, which a learned potential proposed and DFT relaxed. No path to that product was calculated. This case's series take this value. In it N114 is bonded to H115, Ga117, In1 and In2; Ga117 is bonded to C126, C122, N5 and N114.", "eV": {"r²SCAN+rVV10": -1.8, "HSE06-D3(BJ)": -1.87, "rev-vdW-DF2": -1.55, "RPBE": -0.86}, "agreement": "The slab's 3 methods with dispersion agree on the sign, and span 0.32 eV, or 18% of r²SCAN+rVV10's value. RPBE, without dispersion, has the same sign as r²SCAN+rVV10."}, {"quantity": "reaction energy before anything leaves", "definition": "The energy of the path's end less that of the reactants apart.", "eV": {"r²SCAN+rVV10": -1.26, "HSE06-D3(BJ)": -1.37, "rev-vdW-DF2": -1.0, "RPBE": -0.14}, "agreement": "The slab's 3 methods with dispersion agree on the sign, and span 0.37 eV, or 29% of r²SCAN+rVV10's value. RPBE, without dispersion, has the same sign as r²SCAN+rVV10.", "zero_point_term_to_add_eV": {"r²SCAN+rVV10": 0.0}}, {"quantity": "desorption energy of what leaves", "definition": "The energy of the products apart less that of the path's end. It includes the surface's relaxation afterwards, and no barrier to it was searched for.", "eV": {"r²SCAN+rVV10": 0.1, "HSE06-D3(BJ)": 0.12, "rev-vdW-DF2": 0.09, "RPBE": -0.04}, "agreement": "The slab's 3 methods with dispersion agree on the sign, and span 0.03 eV. RPBE, without dispersion, has the opposite sign to r²SCAN+rVV10.", "zero_point_term_to_add_eV": {"r²SCAN+rVV10": -0.04}}], "states": {"about": "All of these are r²SCAN+rVV10's, unless a key names another method. An atom's number is its place in the cell, and a bonded neighbour is any atom within about 1.3 times the sum of the covalent radii, which at a saddle can be a mere contact. Energies count from the surface before the step, with any arriving gas far away. An imaginary wavenumber is from DFT's curvature along a direction that the optimiser's model gave, so its size is a lower limit. Stiff vibrations are the harmonic ones above 1300 cm⁻¹, of the atoms around the reacting bonds alone. A slab's gap and edges are those of the whole thin slab at its k-points, surface states and underside included, so they aren't the material's own. Those points omit Γ, so they can overstate even the slab's gap, and serve only to compare states. Where a molecule has no bound empty level, its LUMO is a state of its box. The dipole is the whole cell's, and is positive where its positive end is on top.", "in_order": [{"state": "the surface before the step", "is": "a minimum", "lengths_Å": {"N114–H116": 1.02}, "stiff_vibrations_per_cm": [1545, 3436, 3535], "bonded_neighbours_Å": {"N114": "H116 1.02, H115 1.02, In2 2.24, In1 2.32", "H116": "N114 1.02"}, "bader_charges_e": {"N114": -1.24, "H116": 0.36}, "gap_eV": {"r²SCAN+rVV10": 1.12, "HSE06-D3(BJ)": 1.75}, "band_edges_from_the_vacuum_eV": {"r²SCAN+rVV10": {"highest_filled": -4.95, "lowest_empty": -3.83}, "HSE06-D3(BJ)": {"highest_filled": -5.3, "lowest_empty": -3.55}}, "dipole_e_Å": 0.87}, {"state": "the arriving gas", "is": "a molecule of GaC₃H₉", "lengths_Å": {"Ga117–C118": 1.96}, "bonded_neighbours_Å": {"Ga117": "C122 1.96, C118 1.96, C126 1.96", "C118": "H120 1.09, H121 1.09, H119 1.09, Ga117 1.96"}, "bader_charges_e": {"Ga117": 1.31, "C118": -0.41}, "homo_lumo_gap_eV": {"r²SCAN+rVV10": 5.45, "HSE06-D3(BJ)": 6.18}}, {"state": "the adsorbed complex", "is": "a minimum off the path, the lowest that was found with the gas whole, which may lie at another site", "energy_eV": -2.03, "lengths_Å": {"Ga117–C118": 2.05, "Ga117–N5": 2.02, "Ga117–In25": 3.36}, "bonded_neighbours_Å": {"N5": "Ga117 2.02, In26 2.14, In1 2.15, In25 2.16", "In25": "N8 2.11, N5 2.16, N29 2.16, N37 2.19", "Ga117": "C126 1.99, C122 2.05, C118 2.05, N5 2.02", "C118": "H119 1.10, H121 1.10, H120 1.10, Ga117 2.05"}, "bader_charges_e": {"N5": -1.56, "In25": 1.57, "Ga117": 1.38, "C118": -0.43, "sum over the atoms from the gas": -0.16}, "gap_eV": {"r²SCAN+rVV10": 1.2, "HSE06-D3(BJ)": 1.83}, "dipole_e_Å": 0.63, "other_bonds_since_the_reactants": "N5–Ga117 formed"}, {"state": "the path's start", "is": "a minimum", "energy_eV": -1.51, "lengths_Å": {"Ga117–N114": 2.06, "C118–H116": 3.09, "Ga117–C118": 1.97, "N114–H116": 1.02}, "other_bonds_since_the_reactants": "In1–C126 formed, and In1–N114 parted"}, {"state": "the saddle", "is": "a saddle", "energy_eV": 0.36, "lengths_Å": {"Ga117–N114": 1.96, "C118–H116": 1.41, "Ga117–C118": 2.29, "N114–H116": 1.35}, "angles_deg": {"C118–Ga117–N114": 79, "H116–N114–Ga117": 65, "Ga117–C118–H116": 54, "N114–H116–C118": 161}, "imaginary_wavenumber_per_cm": 1469, "bonded_neighbours_Å": {"N114": "H115 1.02, H116 1.35, Ga117 1.96, In2 2.09", "H116": "N114 1.35, Ga117 1.86", "Ga117": "H116 1.86, C122 1.95, C126 1.99, C118 2.29, N114 1.96", "C118": "H121 1.09, H120 1.09, H119 1.10, Ga117 2.29"}, "bader_charges_e": {"N114": -1.39, "H116": 0.37, "Ga117": 1.45, "C118": -0.41}, "gap_eV": {"r²SCAN+rVV10": 1.16, "HSE06-D3(BJ)": 1.82}, "dipole_e_Å": 0.62, "other_bonds_since_the_reactants": "In1–N114 parted"}, {"state": "the path's end", "is": "a minimum", "energy_eV": -1.26, "lengths_Å": {"Ga117–N114": 1.9, "C118–H116": 1.09, "Ga117–C118": 3.92, "N114–H116": 2.64}, "bonded_neighbours_Å": {"N114": "H115 1.02, Ga117 1.90, In2 2.07", "H116": "C118 1.09", "Ga117": "N114 1.90, N14 2.11, C122 1.97, C126 2.04", "C118": "H120 1.09, H121 1.09, H119 1.09, H116 1.09"}, "bader_charges_e": {"N114": -1.36, "H116": 0.04, "Ga117": 1.48, "C118": 0.0}, "gap_eV": {"r²SCAN+rVV10": 0.89, "HSE06-D3(BJ)": 1.54}, "dipole_e_Å": 0.24, "other_bonds_since_the_reactants": "N14–Ga117 formed, and In1–N114 parted"}, {"state": "the surface after the step", "is": "a minimum", "lengths_Å": {"Ga117–N114": 1.89}, "bonded_neighbours_Å": {"N114": "H115 1.02, Ga117 1.89, In2 2.07", "Ga117": "N114 1.89, N14 2.11, C122 1.97, C126 2.04"}, "bader_charges_e": {"N114": -1.37, "Ga117": 1.48}, "gap_eV": {"r²SCAN+rVV10": 0.88, "HSE06-D3(BJ)": 1.52}, "band_edges_from_the_vacuum_eV": {"r²SCAN+rVV10": {"highest_filled": -5.32, "lowest_empty": -4.44}, "HSE06-D3(BJ)": {"highest_filled": -5.76, "lowest_empty": -4.24}}, "dipole_e_Å": 0.29, "other_bonds_since_the_reactants": "N14–Ga117 formed, and In1–N114 parted"}, {"state": "the leaving gas", "is": "a molecule of CH₄", "lengths_Å": {"C118–H116": 1.09}, "bonded_neighbours_Å": {"H116": "C118 1.09", "C118": "H121 1.09, H120 1.09, H116 1.09, H119 1.09"}, "bader_charges_e": {"H116": 0.0, "C118": 0.02}, "homo_lumo_gap_eV": {"r²SCAN+rVV10": 9.73, "HSE06-D3(BJ)": 10.18}}]}, "structures": {"about": "Positions in Å of the reacting groups and the atoms that hold them, with the vacuum along +z. The slab is periodic in its plane, so two bonded atoms may be printed a cell apart. The minima and saddles are r²SCAN+rVV10's.", "the path's start": "In1 1.75 2.95 14.77; In2 5.28 2.76 14.84; N14 5.31 -0.64 14.79; N114 5.39 1.69 16.73; H115 5.57 0.74 16.36; H116 6.23 1.96 17.23; Ga117 3.93 1.38 18.14; C118 4.36 2.64 19.59; H119 3.61 2.60 20.39; H120 5.32 2.41 20.04; H121 4.39 3.67 19.22; C122 3.82 -0.58 18.31; H123 3.03 -0.89 19.00; H124 3.60 -1.01 17.33; H125 4.77 -1.01 18.68; C126 2.32 2.08 16.99; H127 2.83 3.02 16.80; H128 2.35 1.24 16.29; H129 1.39 2.19 17.54", "the saddle": "In1 1.77 2.97 14.64; In2 5.31 2.77 14.89; N14 5.30 -0.67 14.80; N114 5.46 2.09 16.87; H115 6.30 1.52 16.94; H116 5.16 2.60 18.08; Ga117 4.00 1.17 17.80; C118 4.55 2.78 19.34; H119 3.83 2.21 19.95; H120 5.46 2.81 19.94; H121 4.14 3.78 19.24; C122 4.30 -0.61 18.54; H123 3.51 -0.90 19.23; H124 4.31 -1.31 17.70; H125 5.26 -0.66 19.05; C126 2.28 1.89 17.11; H127 2.49 2.94 16.87; H128 2.03 1.22 16.27; H129 1.44 1.87 17.81", "the path's end": "In1 1.83 2.92 14.68; In2 5.40 2.77 14.92; N14 5.23 -0.63 14.88; N114 5.92 1.82 16.68; H115 6.94 1.70 16.73; H116 5.02 2.36 19.09; Ga117 4.89 0.23 16.78; C118 4.50 2.36 20.05; H119 4.05 1.39 20.22; H120 5.19 2.59 20.86; H121 3.71 3.12 20.03; C122 5.36 -1.30 17.94; H123 5.33 -1.07 19.00; H124 4.66 -2.12 17.76; H125 6.37 -1.64 17.69; C126 3.06 1.12 16.92; H127 3.25 2.19 16.78; H128 2.31 0.71 16.24; H129 2.67 1.01 17.93"}, "notes_on_the_results": {"doubts": ["As relaxed, the surface differs from the surface as it was built and described: it has gained 1 In–N bond.", "The path's start lies 0.52 eV above the adsorbed complex. No path up to it was converged, so a higher saddle may lie there. Or a much easier way may start from that complex.", "Another proposed path, which might be lower, came to nothing in DFT. It reacted in another way first.", "One of the potential's lowest adsorbed complexes reacted as DFT relaxed it, by this step or another, so there may be a way with no barrier, or a deeper well before the saddle."]}, "run_times": ["relaxations with the learned potential PET-MAD and D3(BJ) (116 atoms): 141 s on 8 vCPUs (AMD EPYC).", "search for the step's paths with the learned potential PET-MAD and D3(BJ) (129 atoms): 1,917 s on 16 vCPUs (Intel Xeon).", "r²SCAN+rVV10 relaxation in our DFT code, with the learned potential PET-MAD choosing the steps, 7 runs (116 to 129 atoms): 68 to 531 s each on 16 vCPUs (AMD EPYC, Intel Xeon).", "r²SCAN+rVV10 single point in our DFT code, with a search for lower electronic states, 10 runs (116 to 129 atoms): 135 to 792 s each on 16 vCPUs (AMD EPYC, AMD EPYC 9755, Intel Xeon).", "r²SCAN+rVV10 relaxation of a molecule in our DFT code, with the learned potential PET-MAD choosing the steps, 2 runs (5 to 13 atoms): 19 to 22 s each on 8 vCPUs (AMD EPYC, Intel Xeon).", "r²SCAN+rVV10 single point of a molecule in our DFT code, with a search for lower electronic states, 2 runs (5 to 13 atoms): 27 to 30 s each on 8 vCPUs (AMD EPYC, Intel Xeon).", "r²SCAN+rVV10 search for saddles and their ends in our DFT code, with the learned potential PET-MAD choosing the steps (129 atoms): 10,622 s on 16 vCPUs (AMD EPYC).", "search for the lowest product with the learned potential PET-MAD and D3(BJ) (129 atoms): 444 s on 16 vCPUs (AMD EPYC).", "rev-vdW-DF2 single point in our DFT code, with a search for lower electronic states, 2 runs (116 to 124 atoms): 381 to 575 s each on 16 vCPUs (Intel Xeon).", "RPBE single point in our DFT code, with a search for lower electronic states, 2 runs (116 to 124 atoms): 100 to 311 s each on 16 vCPUs (AMD EPYC, Intel Xeon).", "HSE06-D3(BJ) single point in our DFT code, with a search for lower electronic states (124 atoms): 31 s on one H100.", "ωB97M-V single point in our DFT code, with a search for lower electronic states (124 atoms): 86 s on one H100.", "rev-vdW-DF2 single point of a molecule in our DFT code, with a search for lower electronic states, 2 runs (5 to 13 atoms): 15 to 43 s each on 8 vCPUs (AMD EPYC, Intel Xeon).", "RPBE single point of a molecule in our DFT code, with a search for lower electronic states, 2 runs (5 to 13 atoms): 14 to 28 s each on 8 vCPUs (AMD EPYC, Intel Xeon).", "HSE06-D3(BJ) single point of a molecule in our DFT code, with a search for lower electronic states, 2 runs (5 to 13 atoms): 25 to 50 s each on 8 vCPUs (AMD EPYC, Intel Xeon).", "HSE06-D3(BJ) single point in our DFT code, with a search for lower electronic states (116 atoms): 1,362 s on 16 vCPUs (Intel Xeon).", "rev-vdW-DF2 single points on 4 structures in our DFT code, with a search for lower electronic states (129 atoms): 776 s on 16 vCPUs (AMD EPYC).", "RPBE single points on 4 structures in our DFT code, with a search for lower electronic states (129 atoms): 441 s on 16 vCPUs (AMD EPYC).", "HSE06-D3(BJ) single points on 4 structures in our DFT code, with a search for lower electronic states (129 atoms): 119 s on one H100.", "r²SCAN+rVV10 force constants by finite differences in our DFT code, 5 runs (116 to 129 atoms): 833 to 3,104 s each on 16 vCPUs (AMD EPYC, Intel Xeon).", "r²SCAN+rVV10 force constants by finite differences in our DFT code, 2 runs (5 to 13 atoms): 86 to 217 s each on 8 vCPUs (AMD EPYC)."]}